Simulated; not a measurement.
{"formula": "Pb2Sb2O7", "space_group": "Fd-3m", "property": "electric field gradients and quadrupole couplings", "method": {"name": "r²SCAN", "program": "dft", "known_error": "In our tests on 74 crystals, none a known magnet or with a U, 83 quadrupole couplings lay typically 10% from the measured ones, but small ones can be far off, and in four salts with nearly degenerate d orbitals Fe's Mössbauer splittings were mostly 1.6 to 3 times too large."}, "notes": ["The gradients are for atoms at rest. Vzz is the tensor's principal value of largest size. A coupling is the size of eQVzz/h, for the isotope's tabulated quadrupole moment Q (Stone, IAEA, INDC(NDS)-0833, 2021). A site's number counts its element's sites in the structure's order.", "Spin–orbit coupling is left out, which can move the gradients at and beside Pb and Sb. In our tests it moved some heavy elements' by next to nothing, and Bi's in Bi₂Se₃ by over half.", "We haven't compared a gradient at Pb with measurement, so the known error doesn't cover it.", "The gradients are those of the magnetic state, whose order, uneven filling of the orbitals or slight distortion can give a site a gradient or an asymmetry that the structure's symmetry forbids. Where it makes a site's atoms differ, the largest is given. An NQR line leaves out the hyperfine field of that order, which would split it.", "The remaining notes are on the crystal's structure and ground state.", "Without a U, r²SCAN can turn an insulating oxide or halide with moments into a metal.", "r²SCAN can give a metal moments that are too large, or that the real one lacks, and can choose the wrong order."], "caution": "Some of these results are doubtful; see the notes after them.", "structure": {"origin_choice": 2, "cell": {"a": 10.714}, "sites": [["Pb", "16c", 0, 0, 0], ["Sb", "16d", 0.5, 0.5, 0.5], ["O", "8a", 0.125, 0.125, 0.125], ["O", "48f", 0.4346, 0.125, 0.125]], "relaxed_in": "r²SCAN", "starting_structure": "a calculated one from the Materials Project"}, "values": {"sites": {"Pb": {"Vzz_1e21_V_per_m2": -54.3, "asymmetry": 0.0}, "Sb": {"Vzz_1e21_V_per_m2": -3.89, "asymmetry": 0.0, "Vzz_axis": "along ⟨111⟩", "isotope": "121Sb", "quadrupole_coupling_size_MHz": 51.0, "highest_NQR_line_MHz": 15.3}, "O1": {"Vzz_1e21_V_per_m2": 0.0}, "O2": {"Vzz_1e21_V_per_m2": 12.8, "asymmetry": 0.33, "isotope": "17O", "quadrupole_coupling_size_MHz": 7.94, "highest_NQR_line_MHz": 2.33}}}, "ground_state": {"method": "r²SCAN", "program": "dft", "energy_above_hull_meV_per_atom": 93, "magnetic_order": "ferromagnetic", "kind_of_order_is_decided_in_this_method": false}, "notes_on_the_results": {"notes": ["Among the atoms of Sb, Vzz lies along 4 different directions.", "By Löwdin's projections, Sb's p orbital along the axis of Vzz holds 0.59 electrons, and the two across it 0.57 each on average. These counts move charge from anions to cations, so they compare only between sites with like neighbours, and to about 0.03 electron. In our tests an imbalance of under 0.2 electron followed the gradient poorly.", "At Pb and O2, a coarser mesh of k-points may change the gradient by up to a quarter, or by 0.04 × 10²¹ V/m² where it is small.", "The remaining notes are on the crystal's structure and ground state.", "Another structure of this formula, one from the Materials Project in space group Ima2, lies 90 meV per atom below the crystal.", "The magnetic order is undecided, since no order with opposed spins was tried."]}, "run_times": {"this_property": ["r²SCAN single point with electric field gradients, 2 runs (22 atoms, spin-polarised): 19 s (7×7×7 k-mesh) and 20 s (9×9×9 k-mesh) on 16 vCPUs (AMD EPYC).", "r²SCAN single point (22 atoms, 7×7×7 k-mesh, spin-polarised): 15 s on 16 vCPUs (AMD EPYC).", "Together these used 14 vCPU-minutes."]}}